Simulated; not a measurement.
{"formula": "Re2P", "space_group": "Pnma", "property": "the elastic constants, and the bulk, shear and Young's moduli, in a hybrid", "method": {"name": "small strains in a hybrid, starting from the crystal as relaxed in r²SCANh", "program": "dft", "run_in": "r²SCANh", "as_run": ["The DFT code strained the relaxed crystal in r²SCANh. Its stresses are corrected for a coarse k-mesh by runs of r²SCAN. r²SCAN has next to no gap there, so a second coarse mesh checks that correction. With unscreened exchange a metal's shear constants may be further off."], "in_general": "The crystal is strained slightly along each independent direction, in the hybrid that relaxed it and its own magnetic order. Each cell's atoms are relaxed on a coarse k-mesh, and r²SCAN's change of stress on a fine one corrects for that, except in a magnetic or correlated insulator, or where a strain nearly closes r²SCAN's gap. The moduli are Hill's means at 0 K. The DFT code relaxes the crystal and each strained cell's atoms, and gives the stresses. Our own scripts combine them and fit the constants.", "caveats": ["Those differ slightly, which adds to the error of any difference between the runs, and can by itself fail a check."]}, "caution": "Some of these results are doubtful; see the notes after them.", "structure": {"cell": {"a": 5.505, "b": 2.941, "c": 10.014}, "sites": [["Re", "4c", 0.147, 0.25, 0.2135], ["Re", "4c", 0.1755, 0.25, 0.9352], ["P", "4c", 0.0996, 0.25, 0.6015]], "relaxed_in": "r²SCANh", "starting_structure": "a measured one from the Crystallography Open Database"}, "values": {"bulk_modulus_in_GPa": 331, "shear_modulus_in_GPa": 210, "Young's_modulus_in_GPa": 521}, "notes_on_the_results": {"notes": ["The DFT code strained the relaxed crystal in r²SCANh. Its stresses are corrected for a coarse k-mesh by runs of r²SCAN. r²SCAN has next to no gap there, so a second coarse mesh checks that correction. With unscreened exchange a metal's shear constants may be further off.", "Elastic constants in GPa (atoms relaxed under strains of about 2%, x along a and y in the plane of a and b): C₁₁ = 713, C₁₂ = 217, C₁₃ = 213, C₂₂ = 557, C₂₃ = 168, C₃₃ = 549, C₄₄ = 236, C₅₅ = 211, C₆₆ = 201.", "A polycrystal, by Hill's mean: bulk modulus 331 GPa, shear modulus 210 GPa, Young's modulus 521 GPa, Poisson's ratio 0.24.", "With 120 k-points on the coarse mesh in place of 72, the bulk and shear moduli are 331 and 209 GPa, and single strains' stiffnesses move by up to 2%.", "Held at r²SCANh's lattice and not its own, and with its atoms relaxed, r²SCAN gives a bulk modulus of 331 GPa and a shear modulus of 202 GPa."], "on_the_method": {"caveats": ["With 120 k-points on the coarse mesh in place of 72, the bulk and shear moduli are 331 and 209 GPa, and single strains' stiffnesses move by up to 2%."]}}, "run_times": {"this_calculation": ["r²SCAN relaxation in a fixed cell for the elastic constants, 7 runs (12 atoms, 1,320 k-points): from 64 s (5 steps) to 2.9 min (6 steps) on 16 vCPUs (AMD EPYC), summing to 14 min.", "r²SCANh relaxation in a fixed cell for the elastic constants, 6 runs (12 atoms, 72 k-points): from 4.0 min to 7.5 min (both of those: 6 steps) on 16 vCPUs, summing to 35 min.", "r²SCAN single point for the elastic constants, 12 runs (12 atoms): from 5 s (72 k-points) to 16 s (120 k-points) on 4 vCPUs (AMD EPYC), summing to 2.3 min.", "r²SCAN single point for the elastic constants, 6 runs (12 atoms, 1,320 k-points): 16 to 20 s each on 16 vCPUs (AMD EPYC), summing to 1.8 min.", "r²SCANh single point for the elastic constants, 6 runs (12 atoms, 120 k-points): 80 s to 2.0 min each on 16 vCPUs, summing to 9.9 min.", "Together these used 16 vCPU-hours."]}}